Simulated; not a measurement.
{"series": "Short-range repulsion between Ru and another atom", "what_changes": "the other atom's element", "about": "These values are gathered from the members' own records, and the series may have further members that aren't given here. A pair of members is compared in the methods that have both. The methods disagree on it if two put it in opposite orders, each by more than any stated margin, and it's otherwise too close to tell if one is within that margin. Signs are counted likewise. A percentage is null where the mean size is within the margin. Agreement between methods doesn't show that they're right.", "quantities": [{"quantity": "the closest approach at 10 eV, in Å", "methods_and_checks": [{"for": ["H", "He", "Li", "Be", "C", "N", "O", "F", "Ne", "Na", "Mg", "Al", "Si", "P", "S", "Cl", "Ar", "K", "Ca", "Sc", "Ti", "V", "Cr", "Mn", "Fe", "Co", "Ni", "Cu", "Zn", "Ga", "Ge", "As", "Se", "Br", "Kr", "Rb", "Sr", "Y", "Zr", "Nb", "Mo", "Ru", "Rh", "Pd", "Ag", "Cd", "In", "Sn", "Sb", "Te", "I", "Xe", "Cs", "Ba", "La", "Lu", "W", "Re", "Os", "Ir", "Pt", "Au", "Hg", "Tl", "Pb", "Bi"], "about": "All-electron calculations in PySCF, spin-unrestricted, with scalar relativity (spin-free X2C), Gaussian nuclei, density fitting and no spin–orbit coupling. The basis is Dyall's uncontracted all-electron triple-zeta one, to which we added even-tempered diffuse functions, and d and f functions in its gaps. It has no counterpoise correction. Of the functionals, r²SCAN is the main one, and only ωB97M-V has a term for dispersion. At each distance r²SCAN searched the spins and the numbers of filled σ, π, δ and φ orbitals, in the like double-zeta basis, with real orbitals and the symmetry C2v. It moved one electron at a time, tried the neighbouring distances' configurations and orbitals, and tried opposite spins on the two atoms. The other methods ranked up to twelve of its configurations within 2 eV of its lowest, in that basis. Its own lowest few and each of theirs were then run in the triple-zeta basis, where each method gives its lowest. They all start from r²SCAN's orbitals, so they can miss a state that it puts higher or lacks, as where Hartree–Fock would part the two spins further, or slide into another of the same symmetry. No solution's stability was tested, so one may be a saddle point, and too high. For each free atom, up to eight within 2 eV were run in every method. A d-block atom was also run from every high-spin filling of its s and d orbitals, and of their hybrids. Under about 100 eV, Hartree–Fock then made a like search of its own for the pair, and gives the lower of its two results. MP2 and CCSD(T) weren't run on that search's states. The turning point of a head-on collision with that energy in the centre-of-mass frame, by interpolating each method's energies. MP2 and CCSD(T) freeze the inner shells of heavy pairs. Hartree–Fock has no correlation, so it's also tallied apart. Pairs of noble gases missed our check against 26 curves of 14 pairs, which were fitted to the scattering of fast beams between 1954 and 1974, and mostly come from one review (Leonas, Sov. Phys. Usp. 15, 266 (1973)). At the middles of those curves, from 0.4 to 78 eV, r²SCAN's closest approach is off by a mean 5.4% (the mark was 5%, the signed mean is +3.7% and the worst 13%), CCSD(T)'s by 5.4% and the ZBL formula's by 9.7%. In its changes between pairs, of a mean 0.61 Å, r²SCAN is off by 21% (the mark was a third), with the right sign in 219 of the 222 over 0.1 Å. Other pairs are unchecked."}, {"for": ["Tc"], "about": "All-electron calculations in PySCF, spin-unrestricted, with scalar relativity (spin-free X2C), Gaussian nuclei, density fitting and no spin–orbit coupling. The basis is Dyall's uncontracted all-electron triple-zeta one, to which we added even-tempered diffuse functions, and d and f functions in its gaps. It has no counterpoise correction. Of the functionals, r²SCAN is the main one, and only ωB97M-V has a term for dispersion. At each distance r²SCAN searched the spins and the numbers of filled σ, π, δ and φ orbitals, in the like double-zeta basis, with real orbitals and the symmetry C2v. It moved one electron at a time, tried the neighbouring distances' configurations and orbitals, and tried opposite spins on the two atoms. The other methods ranked up to twelve of its configurations within 2 eV of its lowest, in that basis. Its own lowest few and each of theirs were then run in the triple-zeta basis, where each method gives its lowest. They all start from r²SCAN's orbitals, so they can miss a state that it puts higher or lacks, as where Hartree–Fock would part the two spins further, or slide into another of the same symmetry. No solution's stability was tested, so one may be a saddle point, and too high. For each free atom, up to eight within 2 eV were run in every method. A d-block atom was also run from every high-spin filling of its s and d orbitals, and of their hybrids. Under about 100 eV, Hartree–Fock then made a like search of its own for the pair, and gives the lower of its two results. MP2 and CCSD(T) weren't run on that search's states. Since r²SCAN doesn't keep Tc's d⁵s², every method, with MP2 and CCSD(T), was also run under about 15 eV from the free atoms' Hartree–Fock orbitals, with Tc in that state and any spins opposed, and gives its lowest result. The turning point of a head-on collision with that energy in the centre-of-mass frame, by interpolating each method's energies. MP2 and CCSD(T) freeze the inner shells of heavy pairs. Hartree–Fock has no correlation, so it's also tallied apart. Pairs of noble gases missed our check against 26 curves of 14 pairs, which were fitted to the scattering of fast beams between 1954 and 1974, and mostly come from one review (Leonas, Sov. Phys. Usp. 15, 266 (1973)). At the middles of those curves, from 0.4 to 78 eV, r²SCAN's closest approach is off by a mean 5.4% (the mark was 5%, the signed mean is +3.7% and the worst 13%), CCSD(T)'s by 5.4% and the ZBL formula's by 9.7%. In its changes between pairs, of a mean 0.61 Å, r²SCAN is off by 21% (the mark was a third), with the right sign in 219 of the 222 over 0.1 Å. Other pairs are unchecked."}], "members": [{"member": "H", "r²SCAN": 0.892, "LDA": 0.878, "PBE0": 0.891, "ωB97M-V": 0.889, "Hartree–Fock": 0.923, "MP2": 0.886, "CCSD(T)": 0.89}, {"member": "He", "r²SCAN": 1.089, "LDA": 1.059, "PBE0": 1.086, "ωB97M-V": 1.084, "Hartree–Fock": 1.131, "MP2": 1.083, "CCSD(T)": 1.087}, {"member": "Li", "r²SCAN": 1.166, "LDA": 1.128, "PBE0": 1.166, "ωB97M-V": 1.157, "Hartree–Fock": 1.236, "MP2": 1.16, "CCSD(T)": 1.163}, {"member": "Be", "r²SCAN": 1.196, "LDA": 1.165, "PBE0": 1.201, "ωB97M-V": 1.2, "Hartree–Fock": 1.256, "MP2": 1.201, "CCSD(T)": 1.208}, {"member": "C", "r²SCAN": 1.107, "LDA": 1.084, "PBE0": 1.105, "ωB97M-V": 1.102, "Hartree–Fock": 1.153, "MP2": 1.096, "CCSD(T)": 1.108}, {"member": "N", "r²SCAN": 1.12, "LDA": 1.095, "PBE0": 1.118, "ωB97M-V": 1.116, "Hartree–Fock": 1.174, "MP2": 1.112, "CCSD(T)": 1.122}, {"member": "O", "r²SCAN": 1.16, "LDA": 1.129, "PBE0": 1.159, "ωB97M-V": 1.157, "Hartree–Fock": 1.225, "MP2": 1.146, "CCSD(T)": 1.156}, {"member": "F", "r²SCAN": 1.252, "LDA": 1.224, "PBE0": 1.252, "ωB97M-V": 1.251, "Hartree–Fock": 1.299, "MP2": 1.248, "CCSD(T)": 1.256}, {"member": "Ne", "r²SCAN": 1.448, "LDA": 1.415, "PBE0": 1.451, "ωB97M-V": 1.446, "Hartree–Fock": 1.492, "MP2": 1.448, "CCSD(T)": 1.45}, {"member": "Na", "r²SCAN": 1.484, "LDA": 1.446, "PBE0": 1.488, "ωB97M-V": 1.478, "Hartree–Fock": 1.55, "MP2": 1.484, "CCSD(T)": 1.482}, {"member": "Mg", "r²SCAN": 1.498, "LDA": 1.472, "PBE0": 1.506, "ωB97M-V": 1.505, "Hartree–Fock": 1.565, "MP2": 1.498, "CCSD(T)": 1.506}, {"member": "Al", "r²SCAN": 1.452, "LDA": 1.423, "PBE0": 1.457, "ωB97M-V": 1.45, "Hartree–Fock": 1.528, "MP2": 1.439, "CCSD(T)": 1.454}, {"member": "Si", "r²SCAN": 1.42, "LDA": 1.387, "PBE0": 1.422, "ωB97M-V": 1.413, "Hartree–Fock": 1.489, "MP2": 1.396, "CCSD(T)": 1.419}, {"member": "P", "r²SCAN": 1.416, "LDA": 1.381, "PBE0": 1.417, "ωB97M-V": 1.412, "Hartree–Fock": 1.5, "MP2": 1.4, "CCSD(T)": 1.419}, {"member": "S", "r²SCAN": 1.419, "LDA": 1.382, "PBE0": 1.42, "ωB97M-V": 1.418, "Hartree–Fock": 1.492, "MP2": 1.398, "CCSD(T)": 1.417}, {"member": "Cl", "r²SCAN": 1.463, "LDA": 1.429, "PBE0": 1.466, "ωB97M-V": 1.468, "Hartree–Fock": 1.531, "MP2": 1.452, "CCSD(T)": 1.469}, {"member": "Ar", "r²SCAN": 1.586, "LDA": 1.542, "PBE0": 1.589, "ωB97M-V": 1.59, "Hartree–Fock": 1.677, "MP2": 1.576, "CCSD(T)": 1.594}, {"member": "K", "r²SCAN": 1.532, "LDA": 1.49, "PBE0": 1.536, "ωB97M-V": 1.536, "Hartree–Fock": 1.657, "MP2": 1.52, "CCSD(T)": 1.544}, {"member": "Ca", "r²SCAN": 1.443, "LDA": 1.407, "PBE0": 1.452, "ωB97M-V": 1.458, "Hartree–Fock": 1.587, "MP2": 1.427, "CCSD(T)": 1.464}, {"member": "Sc", "r²SCAN": 1.368, "LDA": 1.336, "PBE0": 1.373, "ωB97M-V": 1.38, "Hartree–Fock": 1.48, "MP2": 1.346, "CCSD(T)": 1.38}, {"member": "Ti", "r²SCAN": 1.338, "LDA": 1.303, "PBE0": 1.341, "ωB97M-V": 1.347, "Hartree–Fock": 1.455, "MP2": 1.31, "CCSD(T)": 1.341}, {"member": "V", "r²SCAN": 1.347, "LDA": 1.311, "PBE0": 1.353, "ωB97M-V": 1.354, "Hartree–Fock": 1.485, "MP2": 1.297, "CCSD(T)": 1.346}, {"member": "Cr", "r²SCAN": 1.373, "LDA": 1.331, "PBE0": 1.379, "ωB97M-V": 1.378, "Hartree–Fock": 1.545, "MP2": 1.326, "CCSD(T)": 1.371}, {"member": "Mn", "r²SCAN": 1.393, "LDA": 1.343, "PBE0": 1.406, "ωB97M-V": 1.411, "Hartree–Fock": 1.623, "MP2": 1.35, "CCSD(T)": 1.407}, {"member": "Fe", "r²SCAN": 1.393, "LDA": 1.342, "PBE0": 1.405, "ωB97M-V": 1.409, "Hartree–Fock": 1.608, "MP2": 1.329, "CCSD(T)": 1.398}, {"member": "Co", "r²SCAN": 1.413, "LDA": 1.364, "PBE0": 1.428, "ωB97M-V": 1.433, "Hartree–Fock": 1.613, "MP2": 1.352, "CCSD(T)": 1.423}, {"member": "Ni", "r²SCAN": 1.441, "LDA": 1.398, "PBE0": 1.452, "ωB97M-V": 1.455, "Hartree–Fock": 1.614, "MP2": 1.404, "CCSD(T)": 1.447}, {"member": "Cu", "r²SCAN": 1.507, "LDA": 1.473, "PBE0": 1.523, "ωB97M-V": 1.521, "Hartree–Fock": 1.607, "MP2": 1.509, "CCSD(T)": 1.521}, {"member": "Zn", "r²SCAN": 1.566, "LDA": 1.54, "PBE0": 1.578, "ωB97M-V": 1.579, "Hartree–Fock": 1.649, "MP2": 1.563, "CCSD(T)": 1.578}, {"member": "Ga", "r²SCAN": 1.542, "LDA": 1.513, "PBE0": 1.549, "ωB97M-V": 1.545, "Hartree–Fock": 1.623, "MP2": 1.527, "CCSD(T)": 1.545}, {"member": "Ge", "r²SCAN": 1.525, "LDA": 1.491, "PBE0": 1.529, "ωB97M-V": 1.525, "Hartree–Fock": 1.603, "MP2": 1.501, "CCSD(T)": 1.526}, {"member": "As", "r²SCAN": 1.533, "LDA": 1.495, "PBE0": 1.536, "ωB97M-V": 1.533, "Hartree–Fock": 1.626, "MP2": 1.51, "CCSD(T)": 1.533}, {"member": "Se", "r²SCAN": 1.542, "LDA": 1.503, "PBE0": 1.544, "ωB97M-V": 1.544, "Hartree–Fock": 1.615, "MP2": 1.515, "CCSD(T)": 1.538}, {"member": "Br", "r²SCAN": 1.58, "LDA": 1.549, "PBE0": 1.583, "ωB97M-V": 1.586, "Hartree–Fock": 1.643, "MP2": 1.569, "CCSD(T)": 1.584}, {"member": "Kr", "r²SCAN": 1.688, "LDA": 1.645, "PBE0": 1.688, "ωB97M-V": 1.688, "Hartree–Fock": 1.771, "MP2": 1.671, "CCSD(T)": 1.691}, {"member": "Rb", "r²SCAN": 1.636, "LDA": 1.597, "PBE0": 1.636, "ωB97M-V": 1.635, "Hartree–Fock": 1.746, "MP2": 1.616, "CCSD(T)": 1.641}, {"member": "Sr", "r²SCAN": 1.562, "LDA": 1.528, "PBE0": 1.567, "ωB97M-V": 1.573, "Hartree–Fock": 1.687, "MP2": 1.54, "CCSD(T)": 1.575}, {"member": "Y", "r²SCAN": 1.493, "LDA": 1.464, "PBE0": 1.495, "ωB97M-V": 1.501, "Hartree–Fock": 1.581, "MP2": 1.47, "CCSD(T)": 1.499}, {"member": "Zr", "r²SCAN": 1.46, "LDA": 1.427, "PBE0": 1.459, "ωB97M-V": 1.463, "Hartree–Fock": 1.536, "MP2": 1.433, "CCSD(T)": 1.458}, {"member": "Nb", "r²SCAN": 1.465, "LDA": 1.43, "PBE0": 1.466, "ωB97M-V": 1.465, "Hartree–Fock": 1.555, "MP2": 1.426, "CCSD(T)": 1.457}, {"member": "Mo", "r²SCAN": 1.484, "LDA": 1.444, "PBE0": 1.484, "ωB97M-V": 1.483, "Hartree–Fock": 1.599, "MP2": 1.446, "CCSD(T)": 1.479}, {"member": "Tc", "r²SCAN": 1.482, "LDA": 1.443, "PBE0": 1.483, "ωB97M-V": 1.486, "Hartree–Fock": 1.621, "MP2": 1.448, "CCSD(T)": 1.483}, {"member": "Ru", "r²SCAN": 1.491, "LDA": 1.449, "PBE0": 1.491, "ωB97M-V": 1.49, "Hartree–Fock": 1.623, "MP2": 1.451, "CCSD(T)": 1.484}, {"member": "Rh", "r²SCAN": 1.526, "LDA": 1.481, "PBE0": 1.53, "ωB97M-V": 1.529, "Hartree–Fock": 1.665, "MP2": 1.481, "CCSD(T)": 1.519}, {"member": "Pd", "r²SCAN": 1.591, "LDA": 1.554, "PBE0": 1.601, "ωB97M-V": 1.611, "Hartree–Fock": 1.689, "MP2": 1.57, "CCSD(T)": 1.595}, {"member": "Ag", "r²SCAN": 1.682, "LDA": 1.64, "PBE0": 1.692, "ωB97M-V": 1.693, "Hartree–Fock": 1.771, "MP2": 1.674, "CCSD(T)": 1.687}, {"member": "Cd", "r²SCAN": 1.733, "LDA": 1.699, "PBE0": 1.742, "ωB97M-V": 1.742, "Hartree–Fock": 1.817, "MP2": 1.722, "CCSD(T)": 1.741}, {"member": "In", "r²SCAN": 1.711, "LDA": 1.673, "PBE0": 1.717, "ωB97M-V": 1.713, "Hartree–Fock": 1.792, "MP2": 1.691, "CCSD(T)": 1.712}, {"member": "Sn", "r²SCAN": 1.693, "LDA": 1.655, "PBE0": 1.697, "ωB97M-V": 1.696, "Hartree–Fock": 1.781, "MP2": 1.663, "CCSD(T)": 1.691}, {"member": "Sb", "r²SCAN": 1.697, "LDA": 1.654, "PBE0": 1.7, "ωB97M-V": 1.699, "Hartree–Fock": 1.795, "MP2": 1.678, "CCSD(T)": 1.693}, {"member": "Te", "r²SCAN": 1.695, "LDA": 1.651, "PBE0": 1.698, "ωB97M-V": 1.699, "Hartree–Fock": 1.775, "MP2": 1.663, "CCSD(T)": 1.69}, {"member": "I", "r²SCAN": 1.712, "LDA": 1.679, "PBE0": 1.715, "ωB97M-V": 1.717, "Hartree–Fock": 1.78, "MP2": 1.7, "CCSD(T)": 1.715}, {"member": "Xe", "r²SCAN": 1.789, "LDA": 1.747, "PBE0": 1.79, "ωB97M-V": 1.789, "Hartree–Fock": 1.877, "MP2": 1.773, "CCSD(T)": 1.792}, {"member": "Cs", "r²SCAN": 1.712, "LDA": 1.676, "PBE0": 1.714, "ωB97M-V": 1.713, "Hartree–Fock": 1.821, "MP2": 1.693, "CCSD(T)": 1.719}, {"member": "Ba", "r²SCAN": 1.619, "LDA": 1.589, "PBE0": 1.625, "ωB97M-V": 1.629, "Hartree–Fock": 1.738, "MP2": 1.606, "CCSD(T)": 1.636}, {"member": "La", "r²SCAN": 1.542, "LDA": 1.513, "PBE0": 1.547, "ωB97M-V": 1.548, "Hartree–Fock": 1.641, "MP2": 1.534, "CCSD(T)": 1.559}, {"member": "Lu", "r²SCAN": 1.516, "LDA": 1.487, "PBE0": 1.525, "ωB97M-V": 1.531, "Hartree–Fock": 1.616, "MP2": 1.496, "CCSD(T)": 1.526}, {"member": "W", "r²SCAN": 1.514, "LDA": 1.477, "PBE0": 1.518, "ωB97M-V": 1.516, "Hartree–Fock": 1.631, "MP2": 1.472, "CCSD(T)": 1.505}, {"member": "Re", "r²SCAN": 1.525, "LDA": 1.49, "PBE0": 1.531, "ωB97M-V": 1.538, "Hartree–Fock": 1.677, "MP2": 1.512, "CCSD(T)": 1.54}, {"member": "Os", "r²SCAN": 1.532, "LDA": 1.496, "PBE0": 1.536, "ωB97M-V": 1.541, "Hartree–Fock": 1.673, "MP2": 1.514, "CCSD(T)": 1.541}, {"member": "Ir", "r²SCAN": 1.552, "LDA": 1.513, "PBE0": 1.554, "ωB97M-V": 1.557, "Hartree–Fock": 1.681, "MP2": 1.53, "CCSD(T)": 1.558}, {"member": "Pt", "r²SCAN": 1.606, "LDA": 1.569, "PBE0": 1.614, "ωB97M-V": 1.618, "Hartree–Fock": 1.71, "MP2": 1.592, "CCSD(T)": 1.617}, {"member": "Au", "r²SCAN": 1.691, "LDA": 1.653, "PBE0": 1.702, "ωB97M-V": 1.706, "Hartree–Fock": 1.775, "MP2": 1.692, "CCSD(T)": 1.709}, {"member": "Hg", "r²SCAN": 1.783, "LDA": 1.747, "PBE0": 1.792, "ωB97M-V": 1.792, "Hartree–Fock": 1.862, "MP2": 1.781, "CCSD(T)": 1.799}, {"member": "Tl", "r²SCAN": 1.767, "LDA": 1.728, "PBE0": 1.774, "ωB97M-V": 1.771, "Hartree–Fock": 1.85, "MP2": 1.741, "CCSD(T)": 1.775}, {"member": "Pb", "r²SCAN": 1.756, "LDA": 1.715, "PBE0": 1.76, "ωB97M-V": 1.76, "Hartree–Fock": 1.845, "MP2": 1.724, "CCSD(T)": 1.753}, {"member": "Bi", "r²SCAN": 1.764, "LDA": 1.717, "PBE0": 1.766, "ωB97M-V": 1.767, "Hartree–Fock": 1.863, "MP2": 1.733}], "agreement": {"margin": 0.005, "all methods but Hartree–Fock": {"on_each_member's_sign": {"agree": 67, "disagree": 0}, "on_each_pair's_order": {"agree": 2083, "disagree": 41, "too_close_to_tell": 87}}, "all methods": {"on_each_member's_sign": {"agree": 67, "disagree": 0}, "on_each_pair's_order": {"agree": 1947, "disagree": 165, "too_close_to_tell": 99}}, "LDA against r²SCAN": {"on_each_member's_sign": {"agree": 67, "disagree": 0}, "on_each_pair's_order": {"agree": 2145, "disagree": 2, "too_close_to_tell": 64}, "mean_difference": -0.036, "mean_absolute_difference_as_percent_of_the_mean_size": 2.4, "mean_absolute_difference_in_changes_between_members_as_percent_of_their_mean_size": 3.6}, "PBE0 against r²SCAN": {"on_each_member's_sign": {"agree": 67, "disagree": 0}, "on_each_pair's_order": {"agree": 2151, "disagree": 2, "too_close_to_tell": 58}, "mean_difference": 0.00443, "mean_absolute_difference_as_percent_of_the_mean_size": 0.3, "mean_absolute_difference_in_changes_between_members_as_percent_of_their_mean_size": 2.3}, "ωB97M-V against r²SCAN": {"on_each_member's_sign": {"agree": 67, "disagree": 0}, "on_each_pair's_order": {"agree": 2142, "disagree": 6, "too_close_to_tell": 63}, "mean_difference": 0.00472, "mean_absolute_difference_as_percent_of_the_mean_size": 0.4, "mean_absolute_difference_in_changes_between_members_as_percent_of_their_mean_size": 3.8}, "MP2 against r²SCAN": {"on_each_member's_sign": {"agree": 67, "disagree": 0}, "on_each_pair's_order": {"agree": 2114, "disagree": 22, "too_close_to_tell": 75}, "mean_difference": -0.0203, "mean_absolute_difference_as_percent_of_the_mean_size": 1.4, "mean_absolute_difference_in_changes_between_members_as_percent_of_their_mean_size": 8.3}, "CCSD(T) against r²SCAN": {"on_each_member's_sign": {"agree": 66, "disagree": 0}, "on_each_pair's_order": {"agree": 2066, "disagree": 10, "too_close_to_tell": 69}, "mean_difference": 0.00418, "mean_absolute_difference_as_percent_of_the_mean_size": 0.4, "mean_absolute_difference_in_changes_between_members_as_percent_of_their_mean_size": 4.1}, "Hartree–Fock against r²SCAN": {"on_each_member's_sign": {"agree": 67, "disagree": 0}, "on_each_pair's_order": {"agree": 2004, "disagree": 119, "too_close_to_tell": 88}, "mean_difference": 0.0989, "mean_absolute_difference_as_percent_of_the_mean_size": 6.6, "mean_absolute_difference_in_changes_between_members_as_percent_of_their_mean_size": 21.0}}}, {"quantity": "the closest approach at 100 eV, in Å", "methods_and_checks": [{"for": ["H", "He", "Li", "Be", "C", "N", "O", "F", "Ne", "Na", "Mg", "Al", "Si", "P", "S", "Cl", "Ar", "K", "Ca", "Sc", "Ti", "V", "Cr", "Mn", "Fe", "Co", "Ni", "Cu", "Zn", "Ga", "Ge", "As", "Se", "Br", "Kr", "Rb", "Sr", "Y", "Zr", "Nb", "Mo", "Ru", "Rh", "Pd", "Ag", "Cd", "In", "Sn", "Sb", "Te", "I", "Xe", "Cs", "Ba", "La", "Lu", "W", "Re", "Os", "Ir", "Pt", "Au", "Hg", "Tl", "Pb", "Bi"], "about": "All-electron calculations in PySCF, spin-unrestricted, with scalar relativity (spin-free X2C), Gaussian nuclei, density fitting and no spin–orbit coupling. The basis is Dyall's uncontracted all-electron triple-zeta one, to which we added even-tempered diffuse functions, and d and f functions in its gaps. It has no counterpoise correction. Of the functionals, r²SCAN is the main one, and only ωB97M-V has a term for dispersion. At each distance r²SCAN searched the spins and the numbers of filled σ, π, δ and φ orbitals, in the like double-zeta basis, with real orbitals and the symmetry C2v. It moved one electron at a time, tried the neighbouring distances' configurations and orbitals, and tried opposite spins on the two atoms. The other methods ranked up to twelve of its configurations within 2 eV of its lowest, in that basis. Its own lowest few and each of theirs were then run in the triple-zeta basis, where each method gives its lowest. They all start from r²SCAN's orbitals, so they can miss a state that it puts higher or lacks, as where Hartree–Fock would part the two spins further, or slide into another of the same symmetry. No solution's stability was tested, so one may be a saddle point, and too high. For each free atom, up to eight within 2 eV were run in every method. A d-block atom was also run from every high-spin filling of its s and d orbitals, and of their hybrids. Under about 100 eV, Hartree–Fock then made a like search of its own for the pair, and gives the lower of its two results. MP2 and CCSD(T) weren't run on that search's states. The turning point of a head-on collision with that energy in the centre-of-mass frame, by interpolating each method's energies. MP2 and CCSD(T) freeze the inner shells of heavy pairs. Hartree–Fock has no correlation, so it's also tallied apart. Pairs of noble gases missed our check against 26 curves of 14 pairs, which were fitted to the scattering of fast beams between 1954 and 1974, and mostly come from one review (Leonas, Sov. Phys. Usp. 15, 266 (1973)). At the middles of those curves, from 0.4 to 78 eV, r²SCAN's closest approach is off by a mean 5.4% (the mark was 5%, the signed mean is +3.7% and the worst 13%), CCSD(T)'s by 5.4% and the ZBL formula's by 9.7%. In its changes between pairs, of a mean 0.61 Å, r²SCAN is off by 21% (the mark was a third), with the right sign in 219 of the 222 over 0.1 Å. Other pairs are unchecked."}, {"for": ["Tc"], "about": "All-electron calculations in PySCF, spin-unrestricted, with scalar relativity (spin-free X2C), Gaussian nuclei, density fitting and no spin–orbit coupling. The basis is Dyall's uncontracted all-electron triple-zeta one, to which we added even-tempered diffuse functions, and d and f functions in its gaps. It has no counterpoise correction. Of the functionals, r²SCAN is the main one, and only ωB97M-V has a term for dispersion. At each distance r²SCAN searched the spins and the numbers of filled σ, π, δ and φ orbitals, in the like double-zeta basis, with real orbitals and the symmetry C2v. It moved one electron at a time, tried the neighbouring distances' configurations and orbitals, and tried opposite spins on the two atoms. The other methods ranked up to twelve of its configurations within 2 eV of its lowest, in that basis. Its own lowest few and each of theirs were then run in the triple-zeta basis, where each method gives its lowest. They all start from r²SCAN's orbitals, so they can miss a state that it puts higher or lacks, as where Hartree–Fock would part the two spins further, or slide into another of the same symmetry. No solution's stability was tested, so one may be a saddle point, and too high. For each free atom, up to eight within 2 eV were run in every method. A d-block atom was also run from every high-spin filling of its s and d orbitals, and of their hybrids. Under about 100 eV, Hartree–Fock then made a like search of its own for the pair, and gives the lower of its two results. MP2 and CCSD(T) weren't run on that search's states. Since r²SCAN doesn't keep Tc's d⁵s², every method, with MP2 and CCSD(T), was also run under about 15 eV from the free atoms' Hartree–Fock orbitals, with Tc in that state and any spins opposed, and gives its lowest result. The turning point of a head-on collision with that energy in the centre-of-mass frame, by interpolating each method's energies. MP2 and CCSD(T) freeze the inner shells of heavy pairs. Hartree–Fock has no correlation, so it's also tallied apart. Pairs of noble gases missed our check against 26 curves of 14 pairs, which were fitted to the scattering of fast beams between 1954 and 1974, and mostly come from one review (Leonas, Sov. Phys. Usp. 15, 266 (1973)). At the middles of those curves, from 0.4 to 78 eV, r²SCAN's closest approach is off by a mean 5.4% (the mark was 5%, the signed mean is +3.7% and the worst 13%), CCSD(T)'s by 5.4% and the ZBL formula's by 9.7%. In its changes between pairs, of a mean 0.61 Å, r²SCAN is off by 21% (the mark was a third), with the right sign in 219 of the 222 over 0.1 Å. Other pairs are unchecked."}], "members": [{"member": "H", "r²SCAN": 0.513, "LDA": 0.511, "PBE0": 0.512, "ωB97M-V": 0.512, "Hartree–Fock": 0.515, "MP2": 0.512, "CCSD(T)": 0.512}, {"member": "He", "r²SCAN": 0.626, "LDA": 0.623, "PBE0": 0.626, "ωB97M-V": 0.626, "Hartree–Fock": 0.629, "MP2": 0.625, "CCSD(T)": 0.625}, {"member": "Li", "r²SCAN": 0.701, "LDA": 0.696, "PBE0": 0.701, "ωB97M-V": 0.7, "Hartree–Fock": 0.707, "MP2": 0.7, "CCSD(T)": 0.7}, {"member": "Be", "r²SCAN": 0.751, "LDA": 0.745, "PBE0": 0.751, "ωB97M-V": 0.751, "Hartree–Fock": 0.759, "MP2": 0.75, "CCSD(T)": 0.752}, {"member": "C", "r²SCAN": 0.794, "LDA": 0.789, "PBE0": 0.794, "ωB97M-V": 0.794, "Hartree–Fock": 0.801, "MP2": 0.793, "CCSD(T)": 0.795}, {"member": "N", "r²SCAN": 0.804, "LDA": 0.799, "PBE0": 0.803, "ωB97M-V": 0.804, "Hartree–Fock": 0.81, "MP2": 0.803, "CCSD(T)": 0.805}, {"member": "O", "r²SCAN": 0.819, "LDA": 0.814, "PBE0": 0.819, "ωB97M-V": 0.819, "Hartree–Fock": 0.824, "MP2": 0.818, "CCSD(T)": 0.819}, {"member": "F", "r²SCAN": 0.854, "LDA": 0.848, "PBE0": 0.854, "ωB97M-V": 0.854, "Hartree–Fock": 0.858, "MP2": 0.853, "CCSD(T)": 0.854}, {"member": "Ne", "r²SCAN": 0.915, "LDA": 0.908, "PBE0": 0.914, "ωB97M-V": 0.914, "Hartree–Fock": 0.921, "MP2": 0.915, "CCSD(T)": 0.915}, {"member": "Na", "r²SCAN": 0.956, "LDA": 0.948, "PBE0": 0.955, "ωB97M-V": 0.955, "Hartree–Fock": 0.965, "MP2": 0.955, "CCSD(T)": 0.956}, {"member": "Mg", "r²SCAN": 0.979, "LDA": 0.971, "PBE0": 0.978, "ωB97M-V": 0.979, "Hartree–Fock": 0.988, "MP2": 0.978, "CCSD(T)": 0.979}, {"member": "Al", "r²SCAN": 0.988, "LDA": 0.981, "PBE0": 0.988, "ωB97M-V": 0.989, "Hartree–Fock": 0.998, "MP2": 0.987, "CCSD(T)": 0.989}, {"member": "Si", "r²SCAN": 0.995, "LDA": 0.987, "PBE0": 0.994, "ωB97M-V": 0.994, "Hartree–Fock": 1.005, "MP2": 0.993, "CCSD(T)": 0.995}, {"member": "P", "r²SCAN": 0.999, "LDA": 0.992, "PBE0": 0.999, "ωB97M-V": 0.999, "Hartree–Fock": 1.011, "MP2": 0.999, "CCSD(T)": 1.002}, {"member": "S", "r²SCAN": 1.002, "LDA": 0.995, "PBE0": 1.002, "ωB97M-V": 1.002, "Hartree–Fock": 1.012, "MP2": 1.001, "CCSD(T)": 1.004}, {"member": "Cl", "r²SCAN": 1.011, "LDA": 1.004, "PBE0": 1.011, "ωB97M-V": 1.012, "Hartree–Fock": 1.021, "MP2": 1.01, "CCSD(T)": 1.013}, {"member": "Ar", "r²SCAN": 1.03, "LDA": 1.022, "PBE0": 1.029, "ωB97M-V": 1.03, "Hartree–Fock": 1.041, "MP2": 1.028, "CCSD(T)": 1.031}, {"member": "K", "r²SCAN": 1.027, "LDA": 1.02, "PBE0": 1.028, "ωB97M-V": 1.028, "Hartree–Fock": 1.042, "MP2": 1.026, "CCSD(T)": 1.03}, {"member": "Ca", "r²SCAN": 1.014, "LDA": 1.007, "PBE0": 1.015, "ωB97M-V": 1.017, "Hartree–Fock": 1.031, "MP2": 1.013, "CCSD(T)": 1.018}, {"member": "Sc", "r²SCAN": 1.001, "LDA": 0.995, "PBE0": 1.002, "ωB97M-V": 1.003, "Hartree–Fock": 1.015, "MP2": 0.999, "CCSD(T)": 1.004}, {"member": "Ti", "r²SCAN": 0.994, "LDA": 0.986, "PBE0": 0.993, "ωB97M-V": 0.994, "Hartree–Fock": 1.006, "MP2": 0.99, "CCSD(T)": 0.995}, {"member": "V", "r²SCAN": 0.993, "LDA": 0.986, "PBE0": 0.993, "ωB97M-V": 0.993, "Hartree–Fock": 1.005, "MP2": 0.988, "CCSD(T)": 0.993}, {"member": "Cr", "r²SCAN": 0.998, "LDA": 0.991, "PBE0": 0.998, "ωB97M-V": 0.998, "Hartree–Fock": 1.011, "MP2": 0.993, "CCSD(T)": 0.998}, {"member": "Mn", "r²SCAN": 1.001, "LDA": 0.994, "PBE0": 1.002, "ωB97M-V": 1.003, "Hartree–Fock": 1.017, "MP2": 0.998, "CCSD(T)": 1.003}, {"member": "Fe", "r²SCAN": 1.003, "LDA": 0.996, "PBE0": 1.004, "ωB97M-V": 1.005, "Hartree–Fock": 1.017, "MP2": 0.999, "CCSD(T)": 1.005}, {"member": "Co", "r²SCAN": 1.009, "LDA": 1.001, "PBE0": 1.009, "ωB97M-V": 1.01, "Hartree–Fock": 1.021, "MP2": 1.005, "CCSD(T)": 1.009}, {"member": "Ni", "r²SCAN": 1.019, "LDA": 1.013, "PBE0": 1.02, "ωB97M-V": 1.021, "Hartree–Fock": 1.03, "MP2": 1.018, "CCSD(T)": 1.02}, {"member": "Cu", "r²SCAN": 1.04, "LDA": 1.035, "PBE0": 1.041, "ωB97M-V": 1.041, "Hartree–Fock": 1.049, "MP2": 1.041, "CCSD(T)": 1.042}, {"member": "Zn", "r²SCAN": 1.063, "LDA": 1.057, "PBE0": 1.064, "ωB97M-V": 1.064, "Hartree–Fock": 1.074, "MP2": 1.061, "CCSD(T)": 1.065}, {"member": "Ga", "r²SCAN": 1.077, "LDA": 1.071, "PBE0": 1.078, "ωB97M-V": 1.079, "Hartree–Fock": 1.089, "MP2": 1.076, "CCSD(T)": 1.079}, {"member": "Ge", "r²SCAN": 1.091, "LDA": 1.083, "PBE0": 1.092, "ωB97M-V": 1.092, "Hartree–Fock": 1.104, "MP2": 1.089, "CCSD(T)": 1.092}, {"member": "As", "r²SCAN": 1.104, "LDA": 1.096, "PBE0": 1.105, "ωB97M-V": 1.105, "Hartree–Fock": 1.117, "MP2": 1.1, "CCSD(T)": 1.104}, {"member": "Se", "r²SCAN": 1.113, "LDA": 1.105, "PBE0": 1.113, "ωB97M-V": 1.113, "Hartree–Fock": 1.124, "MP2": 1.109, "CCSD(T)": 1.113}, {"member": "Br", "r²SCAN": 1.124, "LDA": 1.117, "PBE0": 1.124, "ωB97M-V": 1.125, "Hartree–Fock": 1.135, "MP2": 1.121, "CCSD(T)": 1.125}, {"member": "Kr", "r²SCAN": 1.142, "LDA": 1.134, "PBE0": 1.142, "ωB97M-V": 1.143, "Hartree–Fock": 1.154, "MP2": 1.139, "CCSD(T)": 1.143}, {"member": "Rb", "r²SCAN": 1.139, "LDA": 1.132, "PBE0": 1.139, "ωB97M-V": 1.14, "Hartree–Fock": 1.153, "MP2": 1.137, "CCSD(T)": 1.141}, {"member": "Sr", "r²SCAN": 1.127, "LDA": 1.12, "PBE0": 1.127, "ωB97M-V": 1.128, "Hartree–Fock": 1.141, "MP2": 1.125, "CCSD(T)": 1.129}, {"member": "Y", "r²SCAN": 1.115, "LDA": 1.109, "PBE0": 1.115, "ωB97M-V": 1.116, "Hartree–Fock": 1.126, "MP2": 1.114, "CCSD(T)": 1.117}, {"member": "Zr", "r²SCAN": 1.108, "LDA": 1.101, "PBE0": 1.107, "ωB97M-V": 1.108, "Hartree–Fock": 1.118, "MP2": 1.105, "CCSD(T)": 1.109}, {"member": "Nb", "r²SCAN": 1.107, "LDA": 1.1, "PBE0": 1.106, "ωB97M-V": 1.106, "Hartree–Fock": 1.117, "MP2": 1.103, "CCSD(T)": 1.107}, {"member": "Mo", "r²SCAN": 1.112, "LDA": 1.105, "PBE0": 1.111, "ωB97M-V": 1.111, "Hartree–Fock": 1.122, "MP2": 1.108, "CCSD(T)": 1.112}, {"member": "Tc", "r²SCAN": 1.112, "LDA": 1.106, "PBE0": 1.112, "ωB97M-V": 1.112, "Hartree–Fock": 1.123, "MP2": 1.11, "CCSD(T)": 1.114}, {"member": "Ru", "r²SCAN": 1.116, "LDA": 1.109, "PBE0": 1.116, "ωB97M-V": 1.116, "Hartree–Fock": 1.126, "MP2": 1.113, "CCSD(T)": 1.116}, {"member": "Rh", "r²SCAN": 1.122, "LDA": 1.116, "PBE0": 1.122, "ωB97M-V": 1.122, "Hartree–Fock": 1.131, "MP2": 1.119, "CCSD(T)": 1.122}, {"member": "Pd", "r²SCAN": 1.138, "LDA": 1.132, "PBE0": 1.138, "ωB97M-V": 1.139, "Hartree–Fock": 1.144, "MP2": 1.136, "CCSD(T)": 1.138}, {"member": "Ag", "r²SCAN": 1.163, "LDA": 1.156, "PBE0": 1.163, "ωB97M-V": 1.164, "Hartree–Fock": 1.172, "MP2": 1.161, "CCSD(T)": 1.164}, {"member": "Cd", "r²SCAN": 1.189, "LDA": 1.181, "PBE0": 1.189, "ωB97M-V": 1.19, "Hartree–Fock": 1.2, "MP2": 1.188, "CCSD(T)": 1.191}, {"member": "In", "r²SCAN": 1.2, "LDA": 1.191, "PBE0": 1.2, "ωB97M-V": 1.2, "Hartree–Fock": 1.213, "MP2": 1.199, "CCSD(T)": 1.201}, {"member": "Sn", "r²SCAN": 1.21, "LDA": 1.2, "PBE0": 1.21, "ωB97M-V": 1.21, "Hartree–Fock": 1.224, "MP2": 1.206, "CCSD(T)": 1.21}, {"member": "Sb", "r²SCAN": 1.219, "LDA": 1.21, "PBE0": 1.219, "ωB97M-V": 1.219, "Hartree–Fock": 1.233, "MP2": 1.217, "CCSD(T)": 1.221}, {"member": "Te", "r²SCAN": 1.223, "LDA": 1.214, "PBE0": 1.223, "ωB97M-V": 1.224, "Hartree–Fock": 1.239, "MP2": 1.221, "CCSD(T)": 1.226}, {"member": "I", "r²SCAN": 1.23, "LDA": 1.221, "PBE0": 1.23, "ωB97M-V": 1.231, "Hartree–Fock": 1.246, "MP2": 1.227, "CCSD(T)": 1.232}, {"member": "Xe", "r²SCAN": 1.239, "LDA": 1.23, "PBE0": 1.239, "ωB97M-V": 1.24, "Hartree–Fock": 1.255, "MP2": 1.237, "CCSD(T)": 1.241}, {"member": "Cs", "r²SCAN": 1.226, "LDA": 1.217, "PBE0": 1.226, "ωB97M-V": 1.227, "Hartree–Fock": 1.245, "MP2": 1.225, "CCSD(T)": 1.23}, {"member": "Ba", "r²SCAN": 1.203, "LDA": 1.196, "PBE0": 1.204, "ωB97M-V": 1.206, "Hartree–Fock": 1.223, "MP2": 1.204, "CCSD(T)": 1.209}, {"member": "La", "r²SCAN": 1.181, "LDA": 1.173, "PBE0": 1.183, "ωB97M-V": 1.183, "Hartree–Fock": 1.201, "MP2": 1.183, "CCSD(T)": 1.188}, {"member": "Lu", "r²SCAN": 1.136, "LDA": 1.131, "PBE0": 1.138, "ωB97M-V": 1.139, "Hartree–Fock": 1.149, "MP2": 1.132, "CCSD(T)": 1.138}, {"member": "W", "r²SCAN": 1.151, "LDA": 1.144, "PBE0": 1.151, "ωB97M-V": 1.151, "Hartree–Fock": 1.162, "MP2": 1.144, "CCSD(T)": 1.149}, {"member": "Re", "r²SCAN": 1.157, "LDA": 1.151, "PBE0": 1.158, "ωB97M-V": 1.159, "Hartree–Fock": 1.169}, {"member": "Os", "r²SCAN": 1.163, "LDA": 1.156, "PBE0": 1.162, "ωB97M-V": 1.163, "Hartree–Fock": 1.172, "MP2": 1.164, "CCSD(T)": 1.166}, {"member": "Ir", "r²SCAN": 1.17, "LDA": 1.163, "PBE0": 1.169, "ωB97M-V": 1.17, "Hartree–Fock": 1.179, "MP2": 1.17, "CCSD(T)": 1.172}, {"member": "Pt", "r²SCAN": 1.183, "LDA": 1.177, "PBE0": 1.183, "ωB97M-V": 1.183, "Hartree–Fock": 1.191, "MP2": 1.183, "CCSD(T)": 1.185}, {"member": "Au", "r²SCAN": 1.206, "LDA": 1.2, "PBE0": 1.206, "ωB97M-V": 1.207, "Hartree–Fock": 1.214, "MP2": 1.207, "CCSD(T)": 1.209}, {"member": "Hg", "r²SCAN": 1.235, "LDA": 1.228, "PBE0": 1.235, "ωB97M-V": 1.235, "Hartree–Fock": 1.245, "MP2": 1.237, "CCSD(T)": 1.239}, {"member": "Tl", "r²SCAN": 1.248, "LDA": 1.239, "PBE0": 1.248, "ωB97M-V": 1.248, "Hartree–Fock": 1.26, "MP2": 1.247, "CCSD(T)": 1.25}, {"member": "Pb", "r²SCAN": 1.259, "LDA": 1.249, "PBE0": 1.259, "ωB97M-V": 1.259, "Hartree–Fock": 1.273, "MP2": 1.254, "CCSD(T)": 1.259}, {"member": "Bi", "r²SCAN": 1.27, "LDA": 1.26, "PBE0": 1.269, "ωB97M-V": 1.27, "Hartree–Fock": 1.284, "MP2": 1.268, "CCSD(T)": 1.271}], "agreement": {"margin": 0.005, "all methods but Hartree–Fock": {"on_each_member's_sign": {"agree": 67, "disagree": 0}, "on_each_pair's_order": {"agree": 2131, "disagree": 0, "too_close_to_tell": 80}}, "all methods": {"on_each_member's_sign": {"agree": 67, "disagree": 0}, "on_each_pair's_order": {"agree": 2122, "disagree": 0, "too_close_to_tell": 89}}, "LDA against r²SCAN": {"on_each_member's_sign": {"agree": 67, "disagree": 0}, "on_each_pair's_order": {"agree": 2138, "disagree": 0, "too_close_to_tell": 73}, "mean_difference": -0.00701, "mean_absolute_difference_as_percent_of_the_mean_size": 0.7, "mean_absolute_difference_in_changes_between_members_as_percent_of_their_mean_size": 1.0}, "PBE0 against r²SCAN": {"on_each_member's_sign": {"agree": 67, "disagree": 0}, "on_each_pair's_order": {"agree": 2141, "disagree": 0, "too_close_to_tell": 70}, "mean_difference": 4.48e-05, "mean_absolute_difference_as_percent_of_the_mean_size": 0.0, "mean_absolute_difference_in_changes_between_members_as_percent_of_their_mean_size": 0.5}, "ωB97M-V against r²SCAN": {"on_each_member's_sign": {"agree": 67, "disagree": 0}, "on_each_pair's_order": {"agree": 2139, "disagree": 0, "too_close_to_tell": 72}, "mean_difference": 0.000552, "mean_absolute_difference_as_percent_of_the_mean_size": 0.1, "mean_absolute_difference_in_changes_between_members_as_percent_of_their_mean_size": 0.6}, "MP2 against r²SCAN": {"on_each_member's_sign": {"agree": 66, "disagree": 0}, "on_each_pair's_order": {"agree": 2072, "disagree": 0, "too_close_to_tell": 73}, "mean_difference": -0.00183, "mean_absolute_difference_as_percent_of_the_mean_size": 0.2, "mean_absolute_difference_in_changes_between_members_as_percent_of_their_mean_size": 1.2}, "CCSD(T) against r²SCAN": {"on_each_member's_sign": {"agree": 66, "disagree": 0}, "on_each_pair's_order": {"agree": 2073, "disagree": 0, "too_close_to_tell": 72}, "mean_difference": 0.00136, "mean_absolute_difference_as_percent_of_the_mean_size": 0.1, "mean_absolute_difference_in_changes_between_members_as_percent_of_their_mean_size": 1.0}, "Hartree–Fock against r²SCAN": {"on_each_member's_sign": {"agree": 67, "disagree": 0}, "on_each_pair's_order": {"agree": 2130, "disagree": 0, "too_close_to_tell": 81}, "mean_difference": 0.0112, "mean_absolute_difference_as_percent_of_the_mean_size": 1.1, "mean_absolute_difference_in_changes_between_members_as_percent_of_their_mean_size": 2.5}}}, {"quantity": "the closest approach at 100 eV less the ZBL formula's, in % of that", "methods_and_checks": [{"for": ["H", "He", "Li", "Be", "C", "N", "O", "F", "Ne", "Na", "Mg", "Al", "Si", "P", "S", "Cl", "Ar", "K", "Ca", "Sc", "Ti", "V", "Cr", "Mn", "Fe", "Co", "Ni", "Cu", "Zn", "Ga", "Ge", "As", "Se", "Br", "Kr", "Rb", "Sr", "Y", "Zr", "Nb", "Mo", "Ru", "Rh", "Pd", "Ag", "Cd", "In", "Sn", "Sb", "Te", "I", "Xe", "Cs", "Ba", "La", "Lu", "W", "Re", "Os", "Ir", "Pt", "Au", "Hg", "Tl", "Pb", "Bi"], "about": "All-electron calculations in PySCF, spin-unrestricted, with scalar relativity (spin-free X2C), Gaussian nuclei, density fitting and no spin–orbit coupling. The basis is Dyall's uncontracted all-electron triple-zeta one, to which we added even-tempered diffuse functions, and d and f functions in its gaps. It has no counterpoise correction. Of the functionals, r²SCAN is the main one, and only ωB97M-V has a term for dispersion. At each distance r²SCAN searched the spins and the numbers of filled σ, π, δ and φ orbitals, in the like double-zeta basis, with real orbitals and the symmetry C2v. It moved one electron at a time, tried the neighbouring distances' configurations and orbitals, and tried opposite spins on the two atoms. The other methods ranked up to twelve of its configurations within 2 eV of its lowest, in that basis. Its own lowest few and each of theirs were then run in the triple-zeta basis, where each method gives its lowest. They all start from r²SCAN's orbitals, so they can miss a state that it puts higher or lacks, as where Hartree–Fock would part the two spins further, or slide into another of the same symmetry. No solution's stability was tested, so one may be a saddle point, and too high. For each free atom, up to eight within 2 eV were run in every method. A d-block atom was also run from every high-spin filling of its s and d orbitals, and of their hybrids. Under about 100 eV, Hartree–Fock then made a like search of its own for the pair, and gives the lower of its two results. MP2 and CCSD(T) weren't run on that search's states. The turning point of a head-on collision with that energy in the centre-of-mass frame, by interpolating each method's energies. MP2 and CCSD(T) freeze the inner shells of heavy pairs. Hartree–Fock has no correlation, so it's also tallied apart. Pairs of noble gases missed our check against 26 curves of 14 pairs, which were fitted to the scattering of fast beams between 1954 and 1974, and mostly come from one review (Leonas, Sov. Phys. Usp. 15, 266 (1973)). At the middles of those curves, from 0.4 to 78 eV, r²SCAN's closest approach is off by a mean 5.4% (the mark was 5%, the signed mean is +3.7% and the worst 13%), CCSD(T)'s by 5.4% and the ZBL formula's by 9.7%. In its changes between pairs, of a mean 0.61 Å, r²SCAN is off by 21% (the mark was a third), with the right sign in 219 of the 222 over 0.1 Å. Other pairs are unchecked."}, {"for": ["Tc"], "about": "All-electron calculations in PySCF, spin-unrestricted, with scalar relativity (spin-free X2C), Gaussian nuclei, density fitting and no spin–orbit coupling. The basis is Dyall's uncontracted all-electron triple-zeta one, to which we added even-tempered diffuse functions, and d and f functions in its gaps. It has no counterpoise correction. Of the functionals, r²SCAN is the main one, and only ωB97M-V has a term for dispersion. At each distance r²SCAN searched the spins and the numbers of filled σ, π, δ and φ orbitals, in the like double-zeta basis, with real orbitals and the symmetry C2v. It moved one electron at a time, tried the neighbouring distances' configurations and orbitals, and tried opposite spins on the two atoms. The other methods ranked up to twelve of its configurations within 2 eV of its lowest, in that basis. Its own lowest few and each of theirs were then run in the triple-zeta basis, where each method gives its lowest. They all start from r²SCAN's orbitals, so they can miss a state that it puts higher or lacks, as where Hartree–Fock would part the two spins further, or slide into another of the same symmetry. No solution's stability was tested, so one may be a saddle point, and too high. For each free atom, up to eight within 2 eV were run in every method. A d-block atom was also run from every high-spin filling of its s and d orbitals, and of their hybrids. Under about 100 eV, Hartree–Fock then made a like search of its own for the pair, and gives the lower of its two results. MP2 and CCSD(T) weren't run on that search's states. Since r²SCAN doesn't keep Tc's d⁵s², every method, with MP2 and CCSD(T), was also run under about 15 eV from the free atoms' Hartree–Fock orbitals, with Tc in that state and any spins opposed, and gives its lowest result. The turning point of a head-on collision with that energy in the centre-of-mass frame, by interpolating each method's energies. MP2 and CCSD(T) freeze the inner shells of heavy pairs. Hartree–Fock has no correlation, so it's also tallied apart. Pairs of noble gases missed our check against 26 curves of 14 pairs, which were fitted to the scattering of fast beams between 1954 and 1974, and mostly come from one review (Leonas, Sov. Phys. Usp. 15, 266 (1973)). At the middles of those curves, from 0.4 to 78 eV, r²SCAN's closest approach is off by a mean 5.4% (the mark was 5%, the signed mean is +3.7% and the worst 13%), CCSD(T)'s by 5.4% and the ZBL formula's by 9.7%. In its changes between pairs, of a mean 0.61 Å, r²SCAN is off by 21% (the mark was a third), with the right sign in 219 of the 222 over 0.1 Å. Other pairs are unchecked."}], "members": [{"member": "H", "r²SCAN": -4.5, "LDA": -4.8, "PBE0": -4.5, "ωB97M-V": -4.6, "Hartree–Fock": -4.0, "MP2": -4.6, "CCSD(T)": -4.5}, {"member": "He", "r²SCAN": -5.0, "LDA": -5.5, "PBE0": -5.1, "ωB97M-V": -5.1, "Hartree–Fock": -4.5, "MP2": -5.2, "CCSD(T)": -5.1}, {"member": "Li", "r²SCAN": -4.5, "LDA": -5.2, "PBE0": -4.5, "ωB97M-V": -4.6, "Hartree–Fock": -3.6, "MP2": -4.6, "CCSD(T)": -4.6}, {"member": "Be", "r²SCAN": -4.6, "LDA": -5.4, "PBE0": -4.6, "ωB97M-V": -4.6, "Hartree–Fock": -3.6, "MP2": -4.7, "CCSD(T)": -4.5}, {"member": "C", "r²SCAN": -8.0, "LDA": -8.6, "PBE0": -8.1, "ωB97M-V": -8.1, "Hartree–Fock": -7.2, "MP2": -8.2, "CCSD(T)": -8.0}, {"member": "N", "r²SCAN": -9.9, "LDA": -10.4, "PBE0": -9.9, "ωB97M-V": -9.9, "Hartree–Fock": -9.2, "MP2": -9.9, "CCSD(T)": -9.8}, {"member": "O", "r²SCAN": -10.6, "LDA": -11.2, "PBE0": -10.7, "ωB97M-V": -10.7, "Hartree–Fock": -10.1, "MP2": -10.8, "CCSD(T)": -10.7}, {"member": "F", "r²SCAN": -8.9, "LDA": -9.6, "PBE0": -9.0, "ωB97M-V": -9.0, "Hartree–Fock": -8.5, "MP2": -9.1, "CCSD(T)": -9.0}, {"member": "Ne", "r²SCAN": -4.5, "LDA": -5.2, "PBE0": -4.6, "ωB97M-V": -4.5, "Hartree–Fock": -3.8, "MP2": -4.5, "CCSD(T)": -4.5}, {"member": "Na", "r²SCAN": -2.0, "LDA": -2.8, "PBE0": -2.0, "ωB97M-V": -2.0, "Hartree–Fock": -1.0, "MP2": -2.0, "CCSD(T)": -1.9}, {"member": "Mg", "r²SCAN": -1.2, "LDA": -1.9, "PBE0": -1.2, "ωB97M-V": -1.2, "Hartree–Fock": -0.2, "MP2": -1.3, "CCSD(T)": -1.1}, {"member": "Al", "r²SCAN": -1.6, "LDA": -2.3, "PBE0": -1.6, "ωB97M-V": -1.6, "Hartree–Fock": -0.7, "MP2": -1.7, "CCSD(T)": -1.6}, {"member": "Si", "r²SCAN": -2.3, "LDA": -3.0, "PBE0": -2.3, "ωB97M-V": -2.3, "Hartree–Fock": -1.3, "MP2": -2.5, "CCSD(T)": -2.2}, {"member": "P", "r²SCAN": -3.0, "LDA": -3.7, "PBE0": -3.0, "ωB97M-V": -3.0, "Hartree–Fock": -1.8, "MP2": -3.0, "CCSD(T)": -2.7}, {"member": "S", "r²SCAN": -3.8, "LDA": -4.4, "PBE0": -3.8, "ωB97M-V": -3.8, "Hartree–Fock": -2.8, "MP2": -3.9, "CCSD(T)": -3.6}, {"member": "Cl", "r²SCAN": -3.9, "LDA": -4.5, "PBE0": -3.9, "ωB97M-V": -3.8, "Hartree–Fock": -2.9, "MP2": -4.0, "CCSD(T)": -3.7}, {"member": "Ar", "r²SCAN": -3.0, "LDA": -3.7, "PBE0": -3.0, "ωB97M-V": -3.0, "Hartree–Fock": -1.9, "MP2": -3.1, "CCSD(T)": -2.9}, {"member": "K", "r²SCAN": -4.1, "LDA": -4.8, "PBE0": -4.1, "ωB97M-V": -4.0, "Hartree–Fock": -2.7, "MP2": -4.2, "CCSD(T)": -3.8}, {"member": "Ca", "r²SCAN": -6.1, "LDA": -6.7, "PBE0": -6.0, "ωB97M-V": -5.8, "Hartree–Fock": -4.5, "MP2": -6.2, "CCSD(T)": -5.7}, {"member": "Sc", "r²SCAN": -8.0, "LDA": -8.6, "PBE0": -7.9, "ωB97M-V": -7.8, "Hartree–Fock": -6.7, "MP2": -8.1, "CCSD(T)": -7.7}, {"member": "Ti", "r²SCAN": -9.3, "LDA": -10.0, "PBE0": -9.4, "ωB97M-V": -9.3, "Hartree–Fock": -8.2, "MP2": -9.7, "CCSD(T)": -9.2}, {"member": "V", "r²SCAN": -10.0, "LDA": -10.7, "PBE0": -10.0, "ωB97M-V": -10.0, "Hartree–Fock": -8.9, "MP2": -10.5, "CCSD(T)": -10.0}, {"member": "Cr", "r²SCAN": -10.1, "LDA": -10.7, "PBE0": -10.1, "ωB97M-V": -10.1, "Hartree–Fock": -8.9, "MP2": -10.6, "CCSD(T)": -10.1}, {"member": "Mn", "r²SCAN": -10.4, "LDA": -11.1, "PBE0": -10.4, "ωB97M-V": -10.3, "Hartree–Fock": -9.0, "MP2": -10.7, "CCSD(T)": -10.2}, {"member": "Fe", "r²SCAN": -10.7, "LDA": -11.4, "PBE0": -10.7, "ωB97M-V": -10.6, "Hartree–Fock": -9.5, "MP2": -11.1, "CCSD(T)": -10.6}, {"member": "Co", "r²SCAN": -10.7, "LDA": -11.4, "PBE0": -10.7, "ωB97M-V": -10.6, "Hartree–Fock": -9.6, "MP2": -11.1, "CCSD(T)": -10.7}, {"member": "Ni", "r²SCAN": -10.3, "LDA": -10.8, "PBE0": -10.2, "ωB97M-V": -10.2, "Hartree–Fock": -9.3, "MP2": -10.4, "CCSD(T)": -10.2}, {"member": "Cu", "r²SCAN": -8.9, "LDA": -9.4, "PBE0": -8.8, "ωB97M-V": -8.8, "Hartree–Fock": -8.1, "MP2": -8.8, "CCSD(T)": -8.7}, {"member": "Zn", "r²SCAN": -7.3, "LDA": -7.8, "PBE0": -7.2, "ωB97M-V": -7.2, "Hartree–Fock": -6.4, "MP2": -7.5, "CCSD(T)": -7.2}, {"member": "Ga", "r²SCAN": -6.5, "LDA": -7.1, "PBE0": -6.4, "ωB97M-V": -6.4, "Hartree–Fock": -5.5, "MP2": -6.7, "CCSD(T)": -6.4}, {"member": "Ge", "r²SCAN": -5.7, "LDA": -6.4, "PBE0": -5.7, "ωB97M-V": -5.6, "Hartree–Fock": -4.6, "MP2": -5.9, "CCSD(T)": -5.7}, {"member": "As", "r²SCAN": -5.0, "LDA": -5.7, "PBE0": -5.0, "ωB97M-V": -4.9, "Hartree–Fock": -3.9, "MP2": -5.3, "CCSD(T)": -5.0}, {"member": "Se", "r²SCAN": -4.7, "LDA": -5.3, "PBE0": -4.6, "ωB97M-V": -4.6, "Hartree–Fock": -3.6, "MP2": -5.0, "CCSD(T)": -4.6}, {"member": "Br", "r²SCAN": -4.1, "LDA": -4.7, "PBE0": -4.1, "ωB97M-V": -4.0, "Hartree–Fock": -3.1, "MP2": -4.3, "CCSD(T)": -4.0}, {"member": "Kr", "r²SCAN": -2.9, "LDA": -3.6, "PBE0": -2.9, "ωB97M-V": -2.8, "Hartree–Fock": -1.9, "MP2": -3.1, "CCSD(T)": -2.8}, {"member": "Rb", "r²SCAN": -3.5, "LDA": -4.1, "PBE0": -3.5, "ωB97M-V": -3.4, "Hartree–Fock": -2.3, "MP2": -3.7, "CCSD(T)": -3.4}, {"member": "Sr", "r²SCAN": -4.9, "LDA": -5.4, "PBE0": -4.9, "ωB97M-V": -4.7, "Hartree–Fock": -3.7, "MP2": -5.0, "CCSD(T)": -4.7}, {"member": "Y", "r²SCAN": -6.2, "LDA": -6.7, "PBE0": -6.2, "ωB97M-V": -6.1, "Hartree–Fock": -5.2, "MP2": -6.3, "CCSD(T)": -6.0}, {"member": "Zr", "r²SCAN": -7.1, "LDA": -7.7, "PBE0": -7.2, "ωB97M-V": -7.1, "Hartree–Fock": -6.3, "MP2": -7.4, "CCSD(T)": -7.0}, {"member": "Nb", "r²SCAN": -7.5, "LDA": -8.0, "PBE0": -7.5, "ωB97M-V": -7.5, "Hartree–Fock": -6.7, "MP2": -7.8, "CCSD(T)": -7.5}, {"member": "Mo", "r²SCAN": -7.3, "LDA": -7.9, "PBE0": -7.4, "ωB97M-V": -7.4, "Hartree–Fock": -6.5, "MP2": -7.6, "CCSD(T)": -7.4}, {"member": "Tc", "r²SCAN": -7.6, "LDA": -8.1, "PBE0": -7.6, "ωB97M-V": -7.6, "Hartree–Fock": -6.7, "MP2": -7.8, "CCSD(T)": -7.5}, {"member": "Ru", "r²SCAN": -7.5, "LDA": -8.1, "PBE0": -7.6, "ωB97M-V": -7.6, "Hartree–Fock": -6.8, "MP2": -7.8, "CCSD(T)": -7.5}, {"member": "Rh", "r²SCAN": -7.3, "LDA": -7.8, "PBE0": -7.3, "ωB97M-V": -7.3, "Hartree–Fock": -6.6, "MP2": -7.6, "CCSD(T)": -7.3}, {"member": "Pd", "r²SCAN": -6.2, "LDA": -6.7, "PBE0": -6.2, "ωB97M-V": -6.1, "Hartree–Fock": -5.7, "MP2": -6.4, "CCSD(T)": -6.2}, {"member": "Ag", "r²SCAN": -4.4, "LDA": -5.0, "PBE0": -4.4, "ωB97M-V": -4.4, "Hartree–Fock": -3.7, "MP2": -4.7, "CCSD(T)": -4.4}, {"member": "Cd", "r²SCAN": -2.6, "LDA": -3.2, "PBE0": -2.6, "ωB97M-V": -2.5, "Hartree–Fock": -1.6, "MP2": -2.6, "CCSD(T)": -2.4}, {"member": "In", "r²SCAN": -2.0, "LDA": -2.7, "PBE0": -1.9, "ωB97M-V": -1.9, "Hartree–Fock": -0.8, "MP2": -2.0, "CCSD(T)": -1.8}, {"member": "Sn", "r²SCAN": -1.4, "LDA": -2.2, "PBE0": -1.4, "ωB97M-V": -1.3, "Hartree–Fock": -0.2, "MP2": -1.7, "CCSD(T)": -1.3}, {"member": "Sb", "r²SCAN": -0.9, "LDA": -1.6, "PBE0": -0.9, "ωB97M-V": -0.8, "Hartree–Fock": 0.3, "MP2": -1.0, "CCSD(T)": -0.7}, {"member": "Te", "r²SCAN": -0.7, "LDA": -1.5, "PBE0": -0.7, "ωB97M-V": -0.7, "Hartree–Fock": 0.5, "MP2": -0.9, "CCSD(T)": -0.6}, {"member": "I", "r²SCAN": -0.5, "LDA": -1.1, "PBE0": -0.4, "ωB97M-V": -0.4, "Hartree–Fock": 0.8, "MP2": -0.6, "CCSD(T)": -0.3}, {"member": "Xe", "r²SCAN": 0.0, "LDA": -0.7, "PBE0": 0.1, "ωB97M-V": 0.1, "Hartree–Fock": 1.4, "MP2": -0.1, "CCSD(T)": 0.2}, {"member": "Cs", "r²SCAN": -1.2, "LDA": -1.9, "PBE0": -1.2, "ωB97M-V": -1.1, "Hartree–Fock": 0.3, "MP2": -1.3, "CCSD(T)": -0.9}, {"member": "Ba", "r²SCAN": -3.2, "LDA": -3.8, "PBE0": -3.1, "ωB97M-V": -3.0, "Hartree–Fock": -1.6, "MP2": -3.2, "CCSD(T)": -2.8}, {"member": "La", "r²SCAN": -5.2, "LDA": -5.8, "PBE0": -5.1, "ωB97M-V": -5.0, "Hartree–Fock": -3.6, "MP2": -5.0, "CCSD(T)": -4.6}, {"member": "Lu", "r²SCAN": -11.1, "LDA": -11.5, "PBE0": -11.0, "ωB97M-V": -10.9, "Hartree–Fock": -10.1, "MP2": -11.4, "CCSD(T)": -10.9}, {"member": "W", "r²SCAN": -10.3, "LDA": -10.9, "PBE0": -10.3, "ωB97M-V": -10.3, "Hartree–Fock": -9.5, "MP2": -10.8, "CCSD(T)": -10.5}, {"member": "Re", "r²SCAN": -9.9, "LDA": -10.4, "PBE0": -9.9, "ωB97M-V": -9.8, "Hartree–Fock": -9.1}, {"member": "Os", "r²SCAN": -9.7, "LDA": -10.2, "PBE0": -9.7, "ωB97M-V": -9.6, "Hartree–Fock": -8.9, "MP2": -9.6, "CCSD(T)": -9.4}, {"member": "Ir", "r²SCAN": -9.2, "LDA": -9.8, "PBE0": -9.3, "ωB97M-V": -9.2, "Hartree–Fock": -8.5, "MP2": -9.2, "CCSD(T)": -9.1}, {"member": "Pt", "r²SCAN": -8.3, "LDA": -8.8, "PBE0": -8.3, "ωB97M-V": -8.3, "Hartree–Fock": -7.7, "MP2": -8.3, "CCSD(T)": -8.2}, {"member": "Au", "r²SCAN": -6.7, "LDA": -7.2, "PBE0": -6.7, "ωB97M-V": -6.6, "Hartree–Fock": -6.0, "MP2": -6.6, "CCSD(T)": -6.5}, {"member": "Hg", "r²SCAN": -4.5, "LDA": -5.1, "PBE0": -4.6, "ωB97M-V": -4.5, "Hartree–Fock": -3.8, "MP2": -4.4, "CCSD(T)": -4.3}, {"member": "Tl", "r²SCAN": -3.7, "LDA": -4.4, "PBE0": -3.7, "ωB97M-V": -3.7, "Hartree–Fock": -2.7, "MP2": -3.8, "CCSD(T)": -3.6}, {"member": "Pb", "r²SCAN": -3.0, "LDA": -3.7, "PBE0": -3.0, "ωB97M-V": -2.9, "Hartree–Fock": -1.9, "MP2": -3.3, "CCSD(T)": -3.0}, {"member": "Bi", "r²SCAN": -2.3, "LDA": -3.0, "PBE0": -2.3, "ωB97M-V": -2.2, "Hartree–Fock": -1.1, "MP2": -2.4, "CCSD(T)": -2.1}], "agreement": {"margin": 0.5, "all methods but Hartree–Fock": {"on_each_member's_sign": {"agree": 65, "disagree": 0, "too_close_to_tell": 2}, "on_each_pair's_order": {"agree": 1955, "disagree": 0, "too_close_to_tell": 256}}, "all methods": {"on_each_member's_sign": {"agree": 60, "disagree": 2, "too_close_to_tell": 5}, "on_each_pair's_order": {"agree": 1935, "disagree": 0, "too_close_to_tell": 276}}, "LDA against r²SCAN": {"on_each_member's_sign": {"agree": 65, "disagree": 0, "too_close_to_tell": 2}, "on_each_pair's_order": {"agree": 1986, "disagree": 0, "too_close_to_tell": 225}, "mean_difference": -0.618, "mean_absolute_difference_as_percent_of_the_mean_size": 10.8, "mean_absolute_difference_in_changes_between_members_as_percent_of_their_mean_size": 3.0}, "PBE0 against r²SCAN": {"on_each_member's_sign": {"agree": 65, "disagree": 0, "too_close_to_tell": 2}, "on_each_pair's_order": {"agree": 1988, "disagree": 0, "too_close_to_tell": 223}, "mean_difference": 0.00299, "mean_absolute_difference_as_percent_of_the_mean_size": 0.6, "mean_absolute_difference_in_changes_between_members_as_percent_of_their_mean_size": 1.6}, "ωB97M-V against r²SCAN": {"on_each_member's_sign": {"agree": 65, "disagree": 0, "too_close_to_tell": 2}, "on_each_pair's_order": {"agree": 1985, "disagree": 0, "too_close_to_tell": 226}, "mean_difference": 0.0507, "mean_absolute_difference_as_percent_of_the_mean_size": 1.3, "mean_absolute_difference_in_changes_between_members_as_percent_of_their_mean_size": 2.5}, "MP2 against r²SCAN": {"on_each_member's_sign": {"agree": 64, "disagree": 0, "too_close_to_tell": 2}, "on_each_pair's_order": {"agree": 1916, "disagree": 0, "too_close_to_tell": 229}, "mean_difference": -0.159, "mean_absolute_difference_as_percent_of_the_mean_size": 3.1, "mean_absolute_difference_in_changes_between_members_as_percent_of_their_mean_size": 4.6}, "CCSD(T) against r²SCAN": {"on_each_member's_sign": {"agree": 64, "disagree": 0, "too_close_to_tell": 2}, "on_each_pair's_order": {"agree": 1923, "disagree": 0, "too_close_to_tell": 222}, "mean_difference": 0.112, "mean_absolute_difference_as_percent_of_the_mean_size": 2.4, "mean_absolute_difference_in_changes_between_members_as_percent_of_their_mean_size": 4.0}, "Hartree–Fock against r²SCAN": {"on_each_member's_sign": {"agree": 60, "disagree": 0, "too_close_to_tell": 7}, "on_each_pair's_order": {"agree": 1960, "disagree": 0, "too_close_to_tell": 251}, "mean_difference": 0.993, "mean_absolute_difference_as_percent_of_the_mean_size": 17.4, "mean_absolute_difference_in_changes_between_members_as_percent_of_their_mean_size": 8.6}}}, {"quantity": "the closest approach at 1000 eV, in Å", "methods_and_checks": [{"for": ["H", "He", "Li", "Be", "C", "N", "O", "F", "Ne", "Na", "Mg", "Al", "Si", "P", "S", "Cl", "Ar", "K", "Ca", "Sc", "Ti", "V", "Cr", "Mn", "Fe", "Co", "Ni", "Cu", "Zn", "Ga", "Ge", "As", "Se", "Br", "Kr", "Rb", "Sr", "Y", "Zr", "Nb", "Mo", "Ru", "Rh", "Pd", "Ag", "Cd", "In", "Sn", "Sb", "Te", "I", "Xe", "Cs", "Ba", "La", "Lu", "W", "Re", "Os", "Ir", "Pt", "Au", "Hg", "Tl", "Pb", "Bi"], "about": "All-electron calculations in PySCF, spin-unrestricted, with scalar relativity (spin-free X2C), Gaussian nuclei, density fitting and no spin–orbit coupling. The basis is Dyall's uncontracted all-electron triple-zeta one, to which we added even-tempered diffuse functions, and d and f functions in its gaps. It has no counterpoise correction. Of the functionals, r²SCAN is the main one, and only ωB97M-V has a term for dispersion. At each distance r²SCAN searched the spins and the numbers of filled σ, π, δ and φ orbitals, in the like double-zeta basis, with real orbitals and the symmetry C2v. It moved one electron at a time, tried the neighbouring distances' configurations and orbitals, and tried opposite spins on the two atoms. The other methods ranked up to twelve of its configurations within 2 eV of its lowest, in that basis. Its own lowest few and each of theirs were then run in the triple-zeta basis, where each method gives its lowest. They all start from r²SCAN's orbitals, so they can miss a state that it puts higher or lacks, as where Hartree–Fock would part the two spins further, or slide into another of the same symmetry. No solution's stability was tested, so one may be a saddle point, and too high. For each free atom, up to eight within 2 eV were run in every method. A d-block atom was also run from every high-spin filling of its s and d orbitals, and of their hybrids. Under about 100 eV, Hartree–Fock then made a like search of its own for the pair, and gives the lower of its two results. MP2 and CCSD(T) weren't run on that search's states. The turning point of a head-on collision with that energy in the centre-of-mass frame, by interpolating each method's energies. MP2 and CCSD(T) freeze the inner shells of heavy pairs. Hartree–Fock has no correlation, so it's also tallied apart. Pairs of noble gases missed our check against 26 curves of 14 pairs, which were fitted to the scattering of fast beams between 1954 and 1974, and mostly come from one review (Leonas, Sov. Phys. Usp. 15, 266 (1973)). At the middles of those curves, from 0.4 to 78 eV, r²SCAN's closest approach is off by a mean 5.4% (the mark was 5%, the signed mean is +3.7% and the worst 13%), CCSD(T)'s by 5.4% and the ZBL formula's by 9.7%. In its changes between pairs, of a mean 0.61 Å, r²SCAN is off by 21% (the mark was a third), with the right sign in 219 of the 222 over 0.1 Å. Other pairs are unchecked."}, {"for": ["Tc"], "about": "All-electron calculations in PySCF, spin-unrestricted, with scalar relativity (spin-free X2C), Gaussian nuclei, density fitting and no spin–orbit coupling. The basis is Dyall's uncontracted all-electron triple-zeta one, to which we added even-tempered diffuse functions, and d and f functions in its gaps. It has no counterpoise correction. Of the functionals, r²SCAN is the main one, and only ωB97M-V has a term for dispersion. At each distance r²SCAN searched the spins and the numbers of filled σ, π, δ and φ orbitals, in the like double-zeta basis, with real orbitals and the symmetry C2v. It moved one electron at a time, tried the neighbouring distances' configurations and orbitals, and tried opposite spins on the two atoms. The other methods ranked up to twelve of its configurations within 2 eV of its lowest, in that basis. Its own lowest few and each of theirs were then run in the triple-zeta basis, where each method gives its lowest. They all start from r²SCAN's orbitals, so they can miss a state that it puts higher or lacks, as where Hartree–Fock would part the two spins further, or slide into another of the same symmetry. No solution's stability was tested, so one may be a saddle point, and too high. For each free atom, up to eight within 2 eV were run in every method. A d-block atom was also run from every high-spin filling of its s and d orbitals, and of their hybrids. Under about 100 eV, Hartree–Fock then made a like search of its own for the pair, and gives the lower of its two results. MP2 and CCSD(T) weren't run on that search's states. Since r²SCAN doesn't keep Tc's d⁵s², every method, with MP2 and CCSD(T), was also run under about 15 eV from the free atoms' Hartree–Fock orbitals, with Tc in that state and any spins opposed, and gives its lowest result. The turning point of a head-on collision with that energy in the centre-of-mass frame, by interpolating each method's energies. MP2 and CCSD(T) freeze the inner shells of heavy pairs. Hartree–Fock has no correlation, so it's also tallied apart. Pairs of noble gases missed our check against 26 curves of 14 pairs, which were fitted to the scattering of fast beams between 1954 and 1974, and mostly come from one review (Leonas, Sov. Phys. Usp. 15, 266 (1973)). At the middles of those curves, from 0.4 to 78 eV, r²SCAN's closest approach is off by a mean 5.4% (the mark was 5%, the signed mean is +3.7% and the worst 13%), CCSD(T)'s by 5.4% and the ZBL formula's by 9.7%. In its changes between pairs, of a mean 0.61 Å, r²SCAN is off by 21% (the mark was a third), with the right sign in 219 of the 222 over 0.1 Å. Other pairs are unchecked."}], "members": [{"member": "H", "r²SCAN": 0.189, "LDA": 0.189, "PBE0": 0.189, "ωB97M-V": 0.189, "Hartree–Fock": 0.189, "MP2": 0.189, "CCSD(T)": 0.189}, {"member": "He", "r²SCAN": 0.268, "LDA": 0.267, "PBE0": 0.268, "ωB97M-V": 0.268, "Hartree–Fock": 0.268, "MP2": 0.268, "CCSD(T)": 0.268}, {"member": "Li", "r²SCAN": 0.32, "LDA": 0.319, "PBE0": 0.32, "ωB97M-V": 0.32, "Hartree–Fock": 0.321, "MP2": 0.32, "CCSD(T)": 0.32}, {"member": "Be", "r²SCAN": 0.355, "LDA": 0.354, "PBE0": 0.355, "ωB97M-V": 0.355, "Hartree–Fock": 0.355, "MP2": 0.355, "CCSD(T)": 0.355}, {"member": "C", "r²SCAN": 0.403, "LDA": 0.402, "PBE0": 0.403, "ωB97M-V": 0.403, "Hartree–Fock": 0.404, "MP2": 0.403, "CCSD(T)": 0.403}, {"member": "N", "r²SCAN": 0.423, "LDA": 0.423, "PBE0": 0.423, "ωB97M-V": 0.424, "Hartree–Fock": 0.424, "MP2": 0.424, "CCSD(T)": 0.424}, {"member": "O", "r²SCAN": 0.443, "LDA": 0.442, "PBE0": 0.443, "ωB97M-V": 0.443, "Hartree–Fock": 0.443, "MP2": 0.443, "CCSD(T)": 0.443}, {"member": "F", "r²SCAN": 0.461, "LDA": 0.46, "PBE0": 0.461, "ωB97M-V": 0.461, "Hartree–Fock": 0.462, "MP2": 0.461, "CCSD(T)": 0.461}, {"member": "Ne", "r²SCAN": 0.479, "LDA": 0.478, "PBE0": 0.479, "ωB97M-V": 0.479, "Hartree–Fock": 0.479, "MP2": 0.479, "CCSD(T)": 0.479}, {"member": "Na", "r²SCAN": 0.493, "LDA": 0.492, "PBE0": 0.492, "ωB97M-V": 0.493, "Hartree–Fock": 0.493, "MP2": 0.493, "CCSD(T)": 0.493}, {"member": "Mg", "r²SCAN": 0.504, "LDA": 0.503, "PBE0": 0.504, "ωB97M-V": 0.504, "Hartree–Fock": 0.505, "MP2": 0.504, "CCSD(T)": 0.504}, {"member": "Al", "r²SCAN": 0.515, "LDA": 0.513, "PBE0": 0.514, "ωB97M-V": 0.515, "Hartree–Fock": 0.515, "MP2": 0.515, "CCSD(T)": 0.515}, {"member": "Si", "r²SCAN": 0.525, "LDA": 0.523, "PBE0": 0.524, "ωB97M-V": 0.525, "Hartree–Fock": 0.525, "MP2": 0.525, "CCSD(T)": 0.525}, {"member": "P", "r²SCAN": 0.534, "LDA": 0.533, "PBE0": 0.534, "ωB97M-V": 0.535, "Hartree–Fock": 0.535, "MP2": 0.535, "CCSD(T)": 0.535}, {"member": "S", "r²SCAN": 0.544, "LDA": 0.543, "PBE0": 0.544, "ωB97M-V": 0.544, "Hartree–Fock": 0.545, "MP2": 0.544, "CCSD(T)": 0.544}, {"member": "Cl", "r²SCAN": 0.553, "LDA": 0.552, "PBE0": 0.553, "ωB97M-V": 0.553, "Hartree–Fock": 0.554, "MP2": 0.554, "CCSD(T)": 0.554}, {"member": "Ar", "r²SCAN": 0.563, "LDA": 0.562, "PBE0": 0.563, "ωB97M-V": 0.563, "Hartree–Fock": 0.564, "MP2": 0.563, "CCSD(T)": 0.563}, {"member": "K", "r²SCAN": 0.571, "LDA": 0.569, "PBE0": 0.571, "ωB97M-V": 0.571, "Hartree–Fock": 0.572, "MP2": 0.571, "CCSD(T)": 0.571}, {"member": "Ca", "r²SCAN": 0.577, "LDA": 0.575, "PBE0": 0.577, "ωB97M-V": 0.577, "Hartree–Fock": 0.578, "MP2": 0.577, "CCSD(T)": 0.578}, {"member": "Sc", "r²SCAN": 0.582, "LDA": 0.581, "PBE0": 0.582, "ωB97M-V": 0.582, "Hartree–Fock": 0.584, "MP2": 0.583, "CCSD(T)": 0.583}, {"member": "Ti", "r²SCAN": 0.587, "LDA": 0.586, "PBE0": 0.587, "ωB97M-V": 0.587, "Hartree–Fock": 0.588, "MP2": 0.587, "CCSD(T)": 0.588}, {"member": "V", "r²SCAN": 0.592, "LDA": 0.59, "PBE0": 0.591, "ωB97M-V": 0.592, "Hartree–Fock": 0.593, "MP2": 0.592, "CCSD(T)": 0.592}, {"member": "Cr", "r²SCAN": 0.595, "LDA": 0.594, "PBE0": 0.595, "ωB97M-V": 0.595, "Hartree–Fock": 0.596, "MP2": 0.595, "CCSD(T)": 0.595}, {"member": "Mn", "r²SCAN": 0.598, "LDA": 0.596, "PBE0": 0.597, "ωB97M-V": 0.598, "Hartree–Fock": 0.599, "MP2": 0.598, "CCSD(T)": 0.598}, {"member": "Fe", "r²SCAN": 0.599, "LDA": 0.598, "PBE0": 0.599, "ωB97M-V": 0.599, "Hartree–Fock": 0.6, "MP2": 0.599, "CCSD(T)": 0.6}, {"member": "Co", "r²SCAN": 0.601, "LDA": 0.6, "PBE0": 0.601, "ωB97M-V": 0.601, "Hartree–Fock": 0.602, "MP2": 0.601, "CCSD(T)": 0.601}, {"member": "Ni", "r²SCAN": 0.603, "LDA": 0.602, "PBE0": 0.603, "ωB97M-V": 0.604, "Hartree–Fock": 0.604, "MP2": 0.604, "CCSD(T)": 0.604}, {"member": "Cu", "r²SCAN": 0.607, "LDA": 0.606, "PBE0": 0.607, "ωB97M-V": 0.607, "Hartree–Fock": 0.607, "MP2": 0.607, "CCSD(T)": 0.607}, {"member": "Zn", "r²SCAN": 0.611, "LDA": 0.61, "PBE0": 0.611, "ωB97M-V": 0.611, "Hartree–Fock": 0.611, "MP2": 0.611, "CCSD(T)": 0.611}, {"member": "Ga", "r²SCAN": 0.615, "LDA": 0.614, "PBE0": 0.615, "ωB97M-V": 0.615, "Hartree–Fock": 0.615}, {"member": "Ge", "r²SCAN": 0.62, "LDA": 0.619, "PBE0": 0.62, "ωB97M-V": 0.62, "Hartree–Fock": 0.62}, {"member": "As", "r²SCAN": 0.626, "LDA": 0.624, "PBE0": 0.626, "ωB97M-V": 0.626, "Hartree–Fock": 0.626, "MP2": 0.625, "CCSD(T)": 0.626}, {"member": "Se", "r²SCAN": 0.632, "LDA": 0.631, "PBE0": 0.632, "ωB97M-V": 0.632, "Hartree–Fock": 0.633, "MP2": 0.632, "CCSD(T)": 0.632}, {"member": "Br", "r²SCAN": 0.639, "LDA": 0.638, "PBE0": 0.639, "ωB97M-V": 0.639, "Hartree–Fock": 0.64, "MP2": 0.639, "CCSD(T)": 0.639}, {"member": "Kr", "r²SCAN": 0.647, "LDA": 0.646, "PBE0": 0.647, "ωB97M-V": 0.647, "Hartree–Fock": 0.648, "MP2": 0.647, "CCSD(T)": 0.647}, {"member": "Rb", "r²SCAN": 0.654, "LDA": 0.653, "PBE0": 0.654, "ωB97M-V": 0.654, "Hartree–Fock": 0.655, "MP2": 0.654, "CCSD(T)": 0.654}, {"member": "Sr", "r²SCAN": 0.66, "LDA": 0.659, "PBE0": 0.66, "ωB97M-V": 0.66, "Hartree–Fock": 0.662, "MP2": 0.66, "CCSD(T)": 0.66}, {"member": "Y", "r²SCAN": 0.665, "LDA": 0.664, "PBE0": 0.665, "ωB97M-V": 0.665, "Hartree–Fock": 0.667, "MP2": 0.665, "CCSD(T)": 0.666}, {"member": "Zr", "r²SCAN": 0.67, "LDA": 0.669, "PBE0": 0.67, "ωB97M-V": 0.67, "Hartree–Fock": 0.671, "MP2": 0.67, "CCSD(T)": 0.671}, {"member": "Nb", "r²SCAN": 0.675, "LDA": 0.673, "PBE0": 0.674, "ωB97M-V": 0.675, "Hartree–Fock": 0.676, "MP2": 0.675, "CCSD(T)": 0.675}, {"member": "Mo", "r²SCAN": 0.679, "LDA": 0.678, "PBE0": 0.679, "ωB97M-V": 0.679, "Hartree–Fock": 0.68, "MP2": 0.679, "CCSD(T)": 0.679}, {"member": "Tc", "r²SCAN": 0.683, "LDA": 0.681, "PBE0": 0.683, "ωB97M-V": 0.683, "Hartree–Fock": 0.684, "MP2": 0.683, "CCSD(T)": 0.683}, {"member": "Ru", "r²SCAN": 0.686, "LDA": 0.685, "PBE0": 0.686, "ωB97M-V": 0.686, "Hartree–Fock": 0.687, "MP2": 0.686, "CCSD(T)": 0.687}, {"member": "Rh", "r²SCAN": 0.69, "LDA": 0.688, "PBE0": 0.689, "ωB97M-V": 0.69, "Hartree–Fock": 0.691, "MP2": 0.69, "CCSD(T)": 0.69}, {"member": "Pd", "r²SCAN": 0.693, "LDA": 0.692, "PBE0": 0.693, "ωB97M-V": 0.693, "Hartree–Fock": 0.694, "MP2": 0.693, "CCSD(T)": 0.694}, {"member": "Ag", "r²SCAN": 0.697, "LDA": 0.695, "PBE0": 0.696, "ωB97M-V": 0.697, "Hartree–Fock": 0.698, "MP2": 0.697, "CCSD(T)": 0.697}, {"member": "Cd", "r²SCAN": 0.7, "LDA": 0.698, "PBE0": 0.7, "ωB97M-V": 0.7, "Hartree–Fock": 0.701, "MP2": 0.7, "CCSD(T)": 0.7}, {"member": "In", "r²SCAN": 0.703, "LDA": 0.701, "PBE0": 0.702, "ωB97M-V": 0.703, "Hartree–Fock": 0.704}, {"member": "Sn", "r²SCAN": 0.705, "LDA": 0.704, "PBE0": 0.705, "ωB97M-V": 0.705, "Hartree–Fock": 0.707}, {"member": "Sb", "r²SCAN": 0.709, "LDA": 0.707, "PBE0": 0.708, "ωB97M-V": 0.709, "Hartree–Fock": 0.711}, {"member": "Te", "r²SCAN": 0.712, "LDA": 0.71, "PBE0": 0.712, "ωB97M-V": 0.712, "Hartree–Fock": 0.714}, {"member": "I", "r²SCAN": 0.715, "LDA": 0.713, "PBE0": 0.715, "ωB97M-V": 0.715, "Hartree–Fock": 0.717, "MP2": 0.715, "CCSD(T)": 0.715}, {"member": "Xe", "r²SCAN": 0.717, "LDA": 0.715, "PBE0": 0.717, "ωB97M-V": 0.718, "Hartree–Fock": 0.72, "MP2": 0.718, "CCSD(T)": 0.718}, {"member": "Cs", "r²SCAN": 0.718, "LDA": 0.716, "PBE0": 0.718, "ωB97M-V": 0.718, "Hartree–Fock": 0.721, "MP2": 0.718, "CCSD(T)": 0.719}, {"member": "Ba", "r²SCAN": 0.717, "LDA": 0.715, "PBE0": 0.717, "ωB97M-V": 0.718, "Hartree–Fock": 0.721, "MP2": 0.718, "CCSD(T)": 0.719}, {"member": "La", "r²SCAN": 0.715, "LDA": 0.713, "PBE0": 0.715, "ωB97M-V": 0.715, "Hartree–Fock": 0.718, "MP2": 0.716, "CCSD(T)": 0.717}, {"member": "Lu", "r²SCAN": 0.705, "LDA": 0.704, "PBE0": 0.705, "ωB97M-V": 0.705, "Hartree–Fock": 0.706}, {"member": "W", "r²SCAN": 0.717, "LDA": 0.715, "PBE0": 0.717, "ωB97M-V": 0.717, "Hartree–Fock": 0.718}, {"member": "Re", "r²SCAN": 0.721, "LDA": 0.72, "PBE0": 0.721, "ωB97M-V": 0.721, "Hartree–Fock": 0.722}, {"member": "Os", "r²SCAN": 0.725, "LDA": 0.724, "PBE0": 0.725, "ωB97M-V": 0.725, "Hartree–Fock": 0.726}, {"member": "Ir", "r²SCAN": 0.729, "LDA": 0.728, "PBE0": 0.729, "ωB97M-V": 0.729, "Hartree–Fock": 0.73}, {"member": "Pt", "r²SCAN": 0.734, "LDA": 0.732, "PBE0": 0.733, "ωB97M-V": 0.734, "Hartree–Fock": 0.734}, {"member": "Au", "r²SCAN": 0.738, "LDA": 0.737, "PBE0": 0.738, "ωB97M-V": 0.738, "Hartree–Fock": 0.739}, {"member": "Hg", "r²SCAN": 0.743, "LDA": 0.742, "PBE0": 0.743, "ωB97M-V": 0.743, "Hartree–Fock": 0.744}, {"member": "Tl", "r²SCAN": 0.747, "LDA": 0.745, "PBE0": 0.746, "ωB97M-V": 0.747, "Hartree–Fock": 0.748, "MP2": 0.747, "CCSD(T)": 0.747}, {"member": "Pb", "r²SCAN": 0.751, "LDA": 0.749, "PBE0": 0.75, "ωB97M-V": 0.75, "Hartree–Fock": 0.752, "MP2": 0.751, "CCSD(T)": 0.751}, {"member": "Bi", "r²SCAN": 0.755, "LDA": 0.753, "PBE0": 0.755, "ωB97M-V": 0.755, "Hartree–Fock": 0.757}], "agreement": {"margin": 0.005, "all methods but Hartree–Fock": {"on_each_member's_sign": {"agree": 67, "disagree": 0}, "on_each_pair's_order": {"agree": 2143, "disagree": 0, "too_close_to_tell": 68}}, "all methods": {"on_each_member's_sign": {"agree": 67, "disagree": 0}, "on_each_pair's_order": {"agree": 2138, "disagree": 0, "too_close_to_tell": 73}}, "LDA against r²SCAN": {"on_each_member's_sign": {"agree": 67, "disagree": 0}, "on_each_pair's_order": {"agree": 2143, "disagree": 0, "too_close_to_tell": 68}, "mean_difference": -0.00134, "mean_absolute_difference_as_percent_of_the_mean_size": 0.2, "mean_absolute_difference_in_changes_between_members_as_percent_of_their_mean_size": 0.4}, "PBE0 against r²SCAN": {"on_each_member's_sign": {"agree": 67, "disagree": 0}, "on_each_pair's_order": {"agree": 2144, "disagree": 0, "too_close_to_tell": 67}, "mean_difference": -0.000194, "mean_absolute_difference_as_percent_of_the_mean_size": 0.0, "mean_absolute_difference_in_changes_between_members_as_percent_of_their_mean_size": 0.2}, "ωB97M-V against r²SCAN": {"on_each_member's_sign": {"agree": 67, "disagree": 0}, "on_each_pair's_order": {"agree": 2144, "disagree": 0, "too_close_to_tell": 67}, "mean_difference": 5.97e-05, "mean_absolute_difference_as_percent_of_the_mean_size": 0.0, "mean_absolute_difference_in_changes_between_members_as_percent_of_their_mean_size": 0.1}, "MP2 against r²SCAN": {"on_each_member's_sign": {"agree": 52, "disagree": 0}, "on_each_pair's_order": {"agree": 1291, "disagree": 0, "too_close_to_tell": 35}, "mean_difference": 0.000135, "mean_absolute_difference_as_percent_of_the_mean_size": 0.0, "mean_absolute_difference_in_changes_between_members_as_percent_of_their_mean_size": 0.2}, "CCSD(T) against r²SCAN": {"on_each_member's_sign": {"agree": 52, "disagree": 0}, "on_each_pair's_order": {"agree": 1291, "disagree": 0, "too_close_to_tell": 35}, "mean_difference": 0.000346, "mean_absolute_difference_as_percent_of_the_mean_size": 0.1, "mean_absolute_difference_in_changes_between_members_as_percent_of_their_mean_size": 0.4}, "Hartree–Fock against r²SCAN": {"on_each_member's_sign": {"agree": 67, "disagree": 0}, "on_each_pair's_order": {"agree": 2139, "disagree": 0, "too_close_to_tell": 72}, "mean_difference": 0.00104, "mean_absolute_difference_as_percent_of_the_mean_size": 0.2, "mean_absolute_difference_in_changes_between_members_as_percent_of_their_mean_size": 0.6}}}]}